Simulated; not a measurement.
{"formula": "MgGaAlGe", "space_group": "R3m", "property": "plasma frequency and Fermi velocity", "method": {"name": "r²SCAN", "program": "The DFT code and BoltzTraP2 26.3.1", "known_error": "In our tests on 28 metals, its plasma frequencies missed the measured ones by 13% in the median and were mostly too high, most of all in the magnets Fe and FeSn, at 1.7 and 2.6 times the measured."}, "notes": ["BoltzTraP2 interpolated the bands from 266 irreducible k-points. The sums over the Fermi surface are at 300 K, without spin–orbit coupling. The plasma frequency is Drude's, unscreened. All electrons are taken to have one mean free path λ, which isn't calculated. Correlations that make electrons heavier are left out."], "structure": {"cell": {"a": 3.997, "c": 17.772}, "sites": [["Mg", "3a", 0, 0, 0], ["Ga", "3a", 0, 0, 0.4273], ["Al", "3a", 0, 0, 0.8357], ["Ge", "3a", 0, 0, 0.569]], "relaxed_in": "r²SCAN", "starting_structure": "a calculated one from the Alexandria database"}, "values": {"plasma_frequency_eV": 5.25, "rms_fermi_velocity_1e5_m_per_s": 10.9, "resistivity_times_mean_free_path_1e-16_ohm_m2": 20.2, "lowest_plasma_frequency_eV": 2.83, "highest_plasma_frequency_eV": 6.1, "resistivity_times_mean_free_path_along_best_axis_1e-16_ohm_m2": 15.0, "resistivity_times_mean_free_path_along_worst_axis_1e-16_ohm_m2": 65.6}, "ground_state": {"method": "r²SCAN", "program": "dft", "energy_above_hull_meV_per_atom": 113, "magnetic_order": "none"}, "notes_on_the_results": {"notes": ["The plasma frequency is 6.10 eV in the ab plane and 2.83 along c, with a root mean square of 5.25. On their own k-mesh, these sums have 0.18 states per eV and atom at the Fermi level.", "The resistivity times λ is 15.0 × 10⁻¹⁶ Ω m² in the ab plane and 65.6 along c, with a harmonic mean of 20.2."]}, "run_times": {"this_property": ["r²SCAN single point with band energies, 3 runs (4 atoms, 675 k-points): from 14 s (bands at 98 k-points) to 22 s (bands at 266 k-points) on 4 vCPUs (Intel Xeon), summing to 54 s.", "BoltzTraP2, band interpolation and Boltzmann transport, 2 runs (4 atoms, 4 bands): 7 s (98 irreducible k-points) and 7 s (266 irreducible k-points) on 4 vCPUs (AMD EPYC).", "Together these used 4.5 vCPU-minutes."]}}